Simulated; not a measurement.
{"formula": "Li2CdNpF8", "space_group": "I-4", "property": "relaxed structure and formation energy", "method": {"name": "r²SCAN", "program": "dft", "known_error": "On compounds of Pa to Cm in our tests, with or without rVV10, it missed over 50 measured formation enthalpies by 0.07 to 0.08 eV per atom and 147 volumes by 2.2% on average."}, "notes": ["A learned potential took the relaxation's first steps, and DFT finished it. No distortion of lower symmetry was looked for, except any that an order of spins or orbitals brings, so the crystal may be unstable against one.", "The values with spin–orbit coupling rest on a further run, with no atom moved and the spins started along c. All the others leave it out. With Pa to Cm we haven't tested the coupling's effect on the formation energy against measurement, and it can differ much between functionals and between programs.", "The hull is built from a list of measured and predicted phases of these elements, in the same method. Most of those were relaxed by a learned potential and then loosely by DFT, which in a few left the potential's cell as it was.", "In our tests the cohesive energies of Th to Cm missed by up to 1 eV per atom.", "A label such as Li1 counts that element's sites, in the structure's order.", "The formation energy is relative to bcc Li, hcp Cd, α-Np and F₂ molecules.", "Our list of phases has no other structure of this formula, so none was compared.", "A partly filled 5f shell has several states in r²SCAN, and a calculation can end in one that is up to 0.1 eV per atom above the lowest, with another gap and another ranking of the magnetic orders.", "The moments on neptunium are the spins alone, without the orbital moment, which opposes the spin and is usually as large or larger. The real moments on neptunium, and their order, may be quite different, or they may vanish.", "Neptunium has no stable isotope, so this crystal is radioactive.", "With spin–orbit coupling a gap in r²SCAN is usually too narrow, so it needn't be nearer the real one than the gap without.", "r²SCAN can choose the wrong magnetic order, or give one to a crystal that really has none."], "caution": "Some of these results are doubtful; see the notes after them.", "values": {"formation_energy_eV_per_atom": -3.355, "energy_above_hull_meV_per_atom": 8, "cohesive_energy_eV_per_atom": 4.66, "band_gap_eV": 1.61, "gap_is_direct": false, "least_direct_gap_eV": 1.64, "density_g_per_cm3": 5.84, "volume_Å3_per_atom": 12.2, "magnetic_order": "ferromagnetic", "kind_of_order_is_decided_in_this_method": false, "net_moment_μB_per_formula_unit": 3.0, "formation_energy_with_spin_orbit_eV_per_atom": -3.355, "band_gap_with_spin_orbit_eV": 1.4, "dimensions_of_bonding": 3, "is_polar": false, "nearest_neighbours_Å": {"Li–F": 1.9, "Np–F": 2.26, "Cd–F": 2.32}, "neighbours": {"Li1": "4 F at 1.90 Å [LiF₄ tetrahedron, angles 105 to 119°]", "Li2": "4 F at 1.90 Å [LiF₄ tetrahedron, angles 103 to 123°]", "Cd": "8 F (4 at 2.32 and 4 at 2.34 Å) [CdF₈ triangular dodecahedron]", "Np": "8 F (4 at 2.26 and 4 at 2.29 Å) [NpF₈ triangular dodecahedron]", "F1": "1 Li at 1.90 Å, 1 Np at 2.29 Å and 1 Cd at 2.32 Å", "F2": "1 Li at 1.90 Å, 1 Np at 2.26 Å and 1 Cd at 2.34 Å"}, "shortest_distances_of_other_pairs_Å": {"Li–Cd": 3.66, "Li–Np": 3.66, "Li–Li": 3.76, "Cd–Np": 3.76}, "lowest_mixture_of_other_formulas": [{"formula": "Li2NpF6", "space_group": "P-31m", "share_of_atoms": 0.75, "formation_energy_eV_per_atom": -3.652, "structure_is_from": "OQMD"}, {"formula": "CdF2", "space_group": "Fm-3m", "share_of_atoms": 0.25, "formation_energy_eV_per_atom": -2.495, "structure_is_from": "the Materials Project"}], "energy_above_that_mixture_meV_per_atom": 8}, "structure": {"cell": {"a": 5.183, "c": 10.904}, "sites": [["Li", "2a", 0, 0, 0], ["Li", "2c", 0, 0.5, 0.25], ["Cd", "2b", 0, 0, 0.5], ["Np", "2d", 0, 0.5, 0.75], ["F", "8g", 0.1656, 0.2696, 0.9112], ["F", "8g", 0.1715, 0.7737, 0.3331]], "relaxed_in": "r²SCAN", "before_relaxation": {"source": "a calculated one from the Alexandria database", "space_group": "I-4", "cell": {"a": 5.278, "c": 11.047}, "sites": [["Li", "2a", 0, 0, 0], ["Li", "2c", 0, 0.5, 0.25], ["Cd", "2b", 0, 0, 0.5], ["Np", "2d", 0, 0.5, 0.75], ["F", "8g", 0.1629, 0.2766, 0.9126], ["F", "8g", 0.1748, 0.7757, 0.3296]]}}, "notes_on_the_results": {"notes": ["The lowest orders that were compared lie within 1 meV per magnetic atom of each other, so in this method the crystal would order only below about 10 K, if at all, unless other pairs of spins couple more strongly.", "Through its 4 F, each Li shares corners with 4 Cd and 4 Np. Through its 8 F, Cd shares edges with 4 Np, and corners with 8 Li. Through its 8 F, Np shares edges with 4 Cd, and corners with 8 Li.", "The magnetic order is undecided, since the lowest states are too close to rank with confidence.", "The band gap is indirect, from the zone-boundary point k = (0, 0, 1) to the zone-boundary point k = (0.5, 0.5, 0.5). Both edges of the gap belong to the majority spin. The least direct gap within one spin lies at the zone-boundary point k = (0, 0, 1). r²SCAN puts the filled 5f levels of neptunium too high and the empty ones too low, so the real gap may be much wider than r²SCAN's, as it was by 1.5 to 2 eV in our tests of three dioxides. Here k is in the reciprocal axes of the conventional cell."]}, "run_times": {"relaxation_and_ground_state": ["The learned potential PET-OMat, first guess at the structure, which DFT may not use (12 atoms): 8 s on 4 vCPUs (Intel Xeon).", "r²SCAN single point, 6 runs (12 atoms): from 9 s (75 k-points, light settings) to 1.8 min (256 k-points, spin-polarised) on 4 vCPUs, summing to 3.5 min.", "r²SCAN single point, 4 runs (24 atoms, spin-polarised): from 21 s (64 k-points, light settings) to 1.9 min (128 k-points) on 16 vCPUs, summing to 3.2 min.", "r²SCAN relaxation (12 atoms, 75 k-points, spin-polarised, 7 steps): 25 s on 16 vCPUs (AMD EPYC).", "r²SCAN single point with band energies, 2 runs (12 atoms, 256 k-points, spin-polarised): 16 s (bands at 41 k-points) and 18 s (bands at 80 k-points) on 16 vCPUs (AMD EPYC).", "r²SCAN single point with band energies (12 atoms, 4×4×4 k-mesh, bands at 14 k-points, spin-polarised): 41 s on 4 vCPUs (Intel Xeon).", "r²SCAN+SOC single point with band energies, 2 runs (12 atoms, 4×4×4 k-mesh): 37 s (bands at 14 k-points) and 2.1 min (with a search for the band edges over many further k-points) on 16 vCPUs (Intel Xeon).", "Together these used 2.1 vCPU-hours."]}}